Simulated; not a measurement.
{"material": "P6₃/mmc Ti₂AlC(0001) on Fm-3m Th(111)", "family": "joints between two conductors", "design": {"substrate": "Th", "film": "Ti2AlC", "fit": 1}, "method": "One abrupt interface between two stoichiometric slabs in vacuum, at 0 K, with the film strained to the substrate. Indices are on the axes of each space group's standard setting. Each crystal was relaxed beforehand in r²SCAN+rVV10 in VASP. The learned potential PET-MAD ranked its faces and endings, and with D3 chose the arrangement, and but for magnetic metals and some other magnets set the film's thinning and inner displacements and each slab's far face, which DFT holds as they are. r²SCAN+rVV10 in our DFT code (PAW, 480 eV, dipole correction) relaxed up to 6 Å on each side of the interface, and the same atoms of each slab alone, for up to three pairs of endings. The values are those of the pair with the highest work of separation less the cost of its two cuts, which is the potential's less what the bare slabs gain in DFT.", "check_against_measurements": {"summary": "The works were compared with published values for 30 pairs. The 6 pairs of solid elements, whose values rest on estimated surface energies, were 0.27 J/m² off (root mean square), but the 24 of a metal on a carbide, nitride or boride, mostly measured as liquid drops and then raised by 28% (the median by which the solid metals' calculated surface energies exceed their liquids' measured surface tensions), were 1.3 J/m² too high on average, and their differences hardly beat predicting none (1.15 against 1.26 J/m²). The work functions of 41 faces, nearly all of elements, were 0.31 eV off, and 0.11 eV too low on average. Works between other compounds, and the distance, are unchecked. About a fifth of the library was added after this comparison: most of its magnets, ordered alloys and semimetals, every crystal of over 24 atoms, and those with Pr, Nd or a noble gas.", "properties": {"work of separation": {"bar": "missed, with an error in a change of 1.18 J/m², against a bar of 0.45 and 1.44 for predicting no change", "least_change_taken_as_resolved": "1.45 J/m²"}, "contact potential": {"bar": "missed, with an error in a change of 0.41 eV, against a bar of 0.30 and 0.82 for predicting no change", "least_change_taken_as_resolved": "0.45 eV"}}}, "warnings": ["Nothing tests how far the two crystals would react in time, or whether this interface could be grown. Other faces, endings or oxygen contents can give very different values."], "substrate": {"formula": "Th", "space_group": "Fm-3m", "lattice_lengths_A": [5.022, 5.022, 5.022], "face": "(111)", "cells_in_the_ending": 1, "outer_planes_before_relaxing": "Th, Th at 2.9 Å", "bare_work_function_eV": 3.58}, "film": {"formula": "Ti2AlC", "space_group": "P6_3/mmc", "lattice_lengths_A": [3.052, 3.052, 13.682], "face": "(0001)", "cells_in_the_ending": 1, "outer_planes_before_relaxing": "Ti, C at 1.1 Å, Ti at 2.3 Å", "on_the_relaxed_bare_face": "each element's outermost atom lies at a depth of 0.0 Å for Ti, 1.1 Å for C and 4.5 Å for Al", "note": "The lattice lengths are the unstrained crystal's, and the bare levels the strained film's.", "bare_work_function_eV": 4.82}, "fit": "4 cells of Ti₂AlC(0001) on 3 of Th(111), with [2-1-10] along [1-21], in 32.8 Å² and 44 atoms; the film is strained by +0.8% and +0.8% in the plane and −0.4% along its normal", "values": {"work_of_separation_J_per_m2": 3.11, "shortest_distance_across_A": 2.99, "contact_potential_eV": 1.23}, "standard_errors": {}, "definitions": {"work_of_separation_J_per_m2": "The energy to part the interface into two relaxed slabs, with the film still strained.", "shortest_distance_across_A": "The shortest distance between an atom of the substrate and one of the film.", "contact_potential_eV": "The film's work function less the substrate's, on the bare faces that join."}, "search": ["the learned potential PET-MAD, with D3's dispersion, relaxed 32 placings of 2 pairs of endings, and has a work of separation of 3.33 J/m² for this one", "Ti₂AlC ends, before relaxing and in one cell of its face, in Ti, C at 1.1 Å, Ti at 2.3 Å"], "other_endings": ["in the same DFT with Ti₂AlC ending in Al, Ti at 2.3 Å, which ranks 0.75 J/m² behind: contact potential +0.70 eV and work of separation 2.35 J/m², with a bare work function of 4.29 eV for Ti₂AlC and Al–Th nearest across (its joined cell's furthest atom, of Al, moved 0.36 Å)"], "bonding": "shortest distance across 2.99 Å (Ti–Th, the film's atom first); contacts within 1.17 times their covalent radii and 0.7 Å of both atoms' shortest: Ti–Th 18.3 per nm² at 2.99–3.49 Å", "structure": {"cell_A": [[0.0, 6.15, 0.0], [-5.326, -3.075, 0.0], [0.0, 0.0, 35.84]], "symbols": "Th Th Th Th Th Th Th Th Th Th Th Th Al Ti C Ti Al Ti C Ti Al Ti C Ti Al Ti C Ti Al Ti C Ti Al Ti C Ti Al Ti C Ti Al Ti C Ti", "substrate_atoms": 12, "positions_from_the_learned_potential_A": [[-5.33, -3.04, 6.66], [-1.78, 1.03, 9.41], [-3.58, 2.06, 12.25], [-3.67, -0.02, 15.1], [-1.78, 3.11, 6.66], [-3.55, -2.04, 9.41], [-0.02, 2.07, 12.2], [-0.06, 0.06, 15.07], [-3.55, 0.04, 6.66], [-0.0, 4.11, 9.41], [-1.8, -1.0, 12.25], [-1.82, 3.09, 15.08], [-1.33, 3.48, 29.18], [-0.45, 1.94, 26.96], [-2.23, 1.94, 25.8], [-1.34, 3.47, 24.66], [-0.45, 1.94, 22.42], [-1.34, 3.48, 20.17], [-2.22, 1.95, 19.03], [-0.44, 1.94, 17.88], [-1.33, 0.4, 29.18], [-0.45, 5.01, 26.96], [-2.23, -1.14, 25.8], [-1.34, 0.4, 24.66], [-0.45, 5.01, 22.42], [-1.34, 0.4, 20.17], [-2.23, -1.14, 19.02], [-0.47, 4.98, 17.89], [-4.0, 1.94, 29.18], [-3.12, 0.4, 26.96], [-4.89, 0.4, 25.8], [-4.0, 1.94, 24.66], [-3.12, 0.4, 22.42], [-4.01, 1.94, 20.17], [-4.88, 0.39, 19.02], [-3.08, 0.43, 17.93], [-4.0, -1.13, 29.18], [-3.12, 3.47, 26.96], [-4.89, -2.68, 25.8], [-4.0, -1.14, 24.66], [-3.12, 3.47, 22.42], [-4.01, -1.14, 20.17], [-4.9, -2.68, 19.02], [-3.15, 3.48, 17.89]], "relaxed_positions_A": [[-5.33, -3.04, 6.66], [-1.78, 1.03, 9.41], [-3.55, 2.01, 12.3], [-3.5, -0.11, 15.15], [-1.78, 3.11, 6.66], [-3.55, -2.04, 9.41], [-0.02, 2.04, 12.28], [0.09, -0.01, 15.15], [-3.55, 0.04, 6.66], [-0.0, 4.11, 9.41], [-1.75, -1.03, 12.28], [-1.75, 3.06, 15.15], [-1.63, 3.91, 29.27], [-0.75, 2.37, 27.04], [-2.52, 2.37, 25.88], [-1.63, 3.91, 24.74], [-0.75, 2.37, 22.5], [-1.64, 3.9, 20.23], [-2.52, 2.38, 19.09], [-0.72, 2.36, 17.96], [-1.63, 0.84, 29.27], [-0.75, 5.44, 27.04], [-2.52, -0.71, 25.88], [-1.63, 0.83, 24.74], [-0.75, 5.44, 22.5], [-1.64, 0.83, 20.24], [-2.53, -0.7, 19.09], [-0.77, 5.42, 17.97], [-4.29, 2.37, 29.27], [-3.41, 0.83, 27.04], [-5.18, 0.83, 25.88], [-4.3, 2.37, 24.74], [-3.41, 0.83, 22.5], [-4.3, 2.37, 20.23], [-5.19, 0.83, 19.1], [-3.41, 0.86, 17.97], [-4.29, -0.7, 29.27], [-3.41, 3.91, 27.04], [-5.18, -2.24, 25.88], [-4.3, -0.71, 24.74], [-3.41, 3.91, 22.5], [-4.3, -0.71, 20.23], [-5.19, -2.25, 19.08], [-3.41, 3.91, 17.91]], "largest_force_eV_per_A": 0.048}, "run_times": ["structure search with the learned potential PET-MAD and D3 (44 atoms): 65 s on 16 vCPUs (AMD EPYC).", "r²SCAN+rVV10 relaxation of a slab in our DFT code, 5 runs (32 to 44 atoms): 33 to 321 s each on 16 vCPUs (AMD EPYC, Intel Xeon).", "r²SCAN+rVV10 single point of a slab in our DFT code, 4 runs (32 to 44 atoms): 25 to 87 s each on 16 vCPUs (AMD EPYC, Intel Xeon).", "r²SCAN+rVV10 relaxation of a slab in our DFT code (12 atoms): 70 s on 16 vCPUs (AMD EPYC).", "r²SCAN+rVV10 single point of a slab in our DFT code (12 atoms): 48 s on 16 vCPUs (AMD EPYC)."]}